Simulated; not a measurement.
{"what": "Decomposition of HfCp2Cl2 in the gas", "formula": "HfC10H10Cl2", "abbreviations": {"Cp": "cyclopentadienyl, C5H5"}, "about": "The first step by which one uncharged molecule falls into two, in the gas, which competes with atomic layer deposition. Routes of several steps, chains of radicals, reactions between molecules and those on surfaces weren't searched, and any of them can be far faster. The molecule is a precursor, a co-reactant or a possible by-product of a cycle that deposits a conductor, and may never have been made. Formulas show which atoms are joined, and no multiple bonds.", "method": {"program": "The DFT code, in Gaussian basis sets, with all electrons and scalar relativity (X2C), but for the values that are marked as in plane waves.", "search": "The learned potential OrbMol-v2 searched each species' shapes, conformers and spins. It also ranked the breaking of every bond outside a ring, and the usual eliminations, in which an atom or group moves through a ring of up to six to another that then leaves. It sought the saddles of up to six with low products. DFT followed the loss of each ligand from a metal, and what the potential found likeliest of the rest. Retro-ene steps, those that break two bonds of a ring, and most within one alkyl group weren't searched.", "structures": "The lowest few forms of each low spin, and the saddles, were relaxed in PBE0-D3(BJ), which also gave the harmonic vibrations. That used x2c-TZVPPall on C and H, and the energies' basis on other atoms.", "energies": "Single points on those structures, each with a search for lower electronic states, in x2c-TZVPPall (quadruple zeta from K on) with added diffuse functions, and with no counterpoise correction. Open shells are unrestricted, and so is a singlet where that lowers it. Each species has the spin that is lowest in ωB97M-V, which is the main method, and a saddle has the molecule's. ωB97M(2) is a double hybrid, which can fail badly for a partly filled d shell.", "plane_waves": "Four functionals that are used on metals' surfaces are shown for comparison, and enter no rate. They are PAW single points on the same structures and spins, with 10 Å or more between periodic images, and cutoffs centred on 510 or 570 eV. RPBE has no dispersion, and optB88-vdW is close kin to rev-vdW-DF2, so their agreement shows little.", "thermal_terms": "An ideal gas of rigid rotors with unscaled harmonic vibrations, in one conformer. The entropy of modes under about 100 cm⁻¹ is damped by Grimme's formula. All the methods share these terms, and the spin–orbit shift.", "charges_and_bond_orders": "Intrinsic charges come from the DFT code's own form of intrinsic atomic orbitals, and bond orders are Wiberg–Mayer indices in similar orbitals.", "rates": "A channel with a saddle has transition-state theory's rate, with no tunnelling. One without is a rough ceiling, as no path was calculated: the equilibrium constant, times the rate at which its products would rejoin at every collision of hard spheres 5 Å across. That ceiling and kT/h cap every channel. A barrier to rejoining, a change of spin or the need to line up can make the real rate lower by powers of ten. Each is then slowed to 100 Pa of N2 by Lindemann and Hinshelwood's formula, with strong collisions and harmonic states. They're forward rates alone, and an error of 10 kJ/mol changes one 8-fold at 300 °C. The shared entropies' error can be tenfold too, and isn't in the spread."}, "check_against_measurements": "On 30 measured transition metals' bond enthalpies (nearly all to F, Cl or methyl, and none of them to Zr or Hf), ωB97M-V is off by a mean of 18 kJ/mol (4.8%), and passes the marks that were set beforehand. Those had too few cases like this molecule's fastest channel to check it. Against 5 measured rates of silanes' and aluminium alkyls' eliminations at high pressure, the rates were off by a mean factor of 18.1 in ωB97M-V, 19.8 in PBE0-D3(BJ) and 86.0 in r²SCAN-D4. As free-energy barriers, in ωB97M-V, 8 differences between them of over 0.2 eV (0.68 on average) were 29% off, and 100% had the right sign. So ωB97M-V missed our pass mark (tenfold, with differences under 50% off and 85% right in sign). No transition metal's rate was checked, nor the slowing at low pressure.", "searched": {"starts_of_the_molecule": 36, "channels_ranked_by_the_learned_potential": 9, "saddles_sought": 0, "saddles_that_it_found": 0}, "channels": [{"reaction": "HfCp2Cl2 → HfCpCl2 + Cp", "how": "a ligand leaves the metal", "products_less_the_molecule": {"enthalpy_at_298_K_kJ_per_mol": {"ωB97M-V": 388.0, "PBE0-D3(BJ)": 374.1, "r²SCAN-D4": 358.9, "ωB97M(2)": 403.8}, "agreement": "They agree on its sign, and span 45 kJ/mol, or 12% of ωB97M-V's.", "the_same_in_plane_waves": {"rev-vdW-DF2": 365.0, "r²SCAN+rVV10": 365.9, "optB88-vdW": 362.1, "RPBE": 288.6}, "spin–orbit_shift_within_those_kJ_per_mol (self-consistent two-component PBE0's)": -0.8, "PBE0-D3(BJ)_entropy_at_298_K_and_1_bar_J_per_mol_K": 221}, "ceiling_on_the_forward_rate_at_300_°C": {"log10_per_s_in_100_Pa_of_N2": {"ωB97M-V": -14.3, "PBE0-D3(BJ)": -13.0, "r²SCAN-D4": -11.7, "ωB97M(2)": -15.8}, "in_ωB97M-V": {"at_high_pressure": {"log10_per_s": -14.3, "Arrhenius_energy_kJ_per_mol": 382, "log10_of_the_prefactor_per_s": 20.5}, "log10_of_the_share_of_10_Pa_of_this_reactant_that_this_step_alone_would_split_at_equilibrium": -10.0}}}, {"reaction": "HfCp2Cl2 → HfCp2Cl + Cl", "how": "a ligand leaves the metal", "products_less_the_molecule": {"enthalpy_at_298_K_kJ_per_mol": {"ωB97M-V": 452.6, "PBE0-D3(BJ)": 444.1, "r²SCAN-D4": 446.5, "ωB97M(2)": 452.1}, "agreement": "They agree on its sign, and span 9 kJ/mol, or 2% of ωB97M-V's.", "the_same_in_plane_waves": {"rev-vdW-DF2": 445.4, "r²SCAN+rVV10": 447.7, "optB88-vdW": 445.2, "RPBE": 403.7}, "spin–orbit_shift_within_those_kJ_per_mol (self-consistent two-component PBE0's)": -4.0, "PBE0-D3(BJ)_entropy_at_298_K_and_1_bar_J_per_mol_K": 139}, "ceiling_on_the_forward_rate_at_300_°C": {"log10_per_s_in_100_Pa_of_N2": {"ωB97M-V": -24.2, "PBE0-D3(BJ)": -23.4, "r²SCAN-D4": -23.6, "ωB97M(2)": -24.2}, "in_ωB97M-V": {"at_high_pressure": {"log10_per_s": -24.2, "Arrhenius_energy_kJ_per_mol": 450, "log10_of_the_prefactor_per_s": 16.8}, "log10_of_the_share_of_10_Pa_of_this_reactant_that_this_step_alone_would_split_at_equilibrium": -15.0}}}], "these_channels_together": {"conditions": "10 Pa of the vapour in 100 Pa of N2. In ωB97M-V at 300 °C the fastest is HfCp2Cl2 → HfCpCl2 + Cp, which has only a ceiling. It's for single molecules, with no oligomer counted.", "fastest_of_them_at_300_°C": "the same in every method", "log10_of_the_ceiling_on_the_forward_rate_per_s": {"100 °C": {"ωB97M-V": -33.1, "PBE0-D3(BJ)": -31.1, "r²SCAN-D4": -29.0, "ωB97M(2)": -35.3}, "200 °C": {"ωB97M-V": -21.7, "PBE0-D3(BJ)": -20.2, "r²SCAN-D4": -18.5, "ωB97M(2)": -23.4}, "300 °C": {"ωB97M-V": -14.3, "PBE0-D3(BJ)": -13.0, "r²SCAN-D4": -11.7, "ωB97M(2)": -15.8}, "400 °C": {"ωB97M-V": -9.1, "PBE0-D3(BJ)": -8.1, "r²SCAN-D4": -6.9, "ωB97M(2)": -10.4}}, "spread_across_methods_in_powers_of_ten": {"100 °C": 6.3, "200 °C": 5.0, "300 °C": 4.1, "400 °C": 3.5}, "°C_at_which_the_ceiling_on_the_forward_rate_reaches_0.01_per_s": {"ωB97M-V": 615, "PBE0-D3(BJ)": 585, "r²SCAN-D4": 550, "ωB97M(2)": 655}, "°C_at_which_HfCp2Cl2 → HfCpCl2 + Cp_alone_would_split_1%_of_10_Pa_of_its_reactant_at_equilibrium": {"ωB97M-V": 785, "PBE0-D3(BJ)": 750, "r²SCAN-D4": 705, "ωB97M(2)": "over 800"}}, "species": [{"species": "HfCp2Cl2", "spin_in_ωB97M-V": "singlet", "in_PBE0-D3(BJ)": {"ligands": [{"ligand": "Cp", "count": 2, "distances_Å": {"Hf–C": [2.479, 2.49, 2.503, 2.517, 2.52]}, "summed_bond_order": 1.29, "intrinsic_charge_e": -0.21}, {"ligand": "Cl", "count": 2, "distances_Å": {"Hf–Cl": [2.399]}, "summed_bond_order": 0.89, "intrinsic_charge_e": -0.4}], "centre's_charge_e": {"intrinsic": 1.23, "Bader": 2.26}, "dipole_moment_D": 4.44, "highest_filled_level_eV": -6.93, "orbital_gap_eV": 5.45, "zero_point_energy_kJ_per_mol": 452.5, "entropy_at_298_K_J_per_mol_K": 475, "atoms_Å": "Hf 0.000 0.000 0.000; C 1.915 -0.476 -1.562; H 2.661 0.295 -1.670; C 0.747 -0.612 -2.327; H 0.438 0.037 -3.130; C 0.004 -1.694 -1.810; H -0.945 -2.047 -2.183; C 0.747 -2.256 -0.742; H 0.460 -3.111 -0.152; C 1.919 -1.498 -0.583; H 2.675 -1.645 0.171; C -1.845 -1.477 0.780; H -2.079 -2.356 0.200; C -0.902 -1.402 1.835; H -0.295 -2.212 2.208; C -0.927 -0.085 2.340; H -0.304 0.298 3.131; C -1.843 0.659 1.580; H -2.046 1.713 1.682; C -2.418 -0.205 0.619; H -3.142 0.078 -0.128; Cl -0.846 1.846 -1.278; Cl 1.708 1.146 1.235"}}, {"species": "HfCpCl2", "spin_in_ωB97M-V": "doublet", "spins_relaxed_in_DFT": ["doublet"], "in_PBE0-D3(BJ)": {"ligands": [{"ligand": "Cp", "count": 1, "distances_Å": {"Hf–C": [2.429, 2.435, 2.435, 2.486, 2.487]}, "summed_bond_order": 1.38, "intrinsic_charge_e": -0.28}, {"ligand": "Cl", "count": 2, "distances_Å": {"Hf–Cl": [2.336]}, "summed_bond_order": 1.01, "intrinsic_charge_e": -0.36}], "centre's_charge_e": {"intrinsic": 1.0, "Bader": 1.9}, "atoms_Å": "Hf 0.000 0.000 0.000; C -1.874 -1.525 -0.298; H -1.811 -2.533 0.082; C -2.422 -0.411 0.384; H -2.790 -0.411 1.399; C -2.339 0.707 -0.461; H -2.634 1.714 -0.207; C -1.738 0.302 -1.678; H -1.557 0.930 -2.536; C -1.482 -1.088 -1.587; H -1.018 -1.698 -2.347; Cl 1.940 -0.889 -0.952; Cl 0.296 1.388 1.860"}}, {"species": "Cp", "spin_in_ωB97M-V": "doublet", "in_PBE0-D3(BJ)": {"bond_lengths_Å": {"C–H": [1.08], "C–C": [1.36, 1.37, 1.42, 1.44, 1.47]}, "atoms_Å": "C 0.000 0.000 0.000; H 0.212 0.166 -1.048; C 0.111 0.969 1.029; H 0.420 1.994 0.902; C -0.247 0.355 2.200; H -0.275 0.806 3.182; C -0.596 -1.044 1.906; H -0.916 -1.769 2.640; C -0.442 -1.245 0.572; H -0.614 -2.160 0.027"}}, {"species": "HfCp2Cl", "spin_in_ωB97M-V": "doublet", "spins_relaxed_in_DFT": ["doublet"], "in_PBE0-D3(BJ)": {"ligands": [{"ligand": "Cp", "count": 2, "distances_Å": {"Hf–C": [2.445, 2.45, 2.459, 2.484, 2.491]}, "summed_bond_order": 1.38, "intrinsic_charge_e": -0.29}, {"ligand": "Cl", "count": 1, "distances_Å": {"Hf–Cl": [2.391]}, "summed_bond_order": 0.9, "intrinsic_charge_e": -0.42}], "centre's_charge_e": {"intrinsic": 1.0, "Bader": 1.86}, "atoms_Å": "Hf 0.000 0.000 0.000; C 0.282 -0.283 -2.412; H -0.225 0.365 -3.109; C -0.199 -1.519 -1.912; H -1.152 -1.964 -2.145; C 0.790 -2.072 -1.062; H 0.731 -3.014 -0.541; C 1.901 -1.196 -1.078; H 2.808 -1.317 -0.507; C 1.592 -0.104 -1.904; H 2.222 0.756 -2.069; C -2.292 -0.824 0.257; H -2.652 -1.612 -0.383; C -1.644 -1.003 1.505; H -1.447 -1.944 1.994; C -1.392 0.285 2.037; H -0.879 0.498 2.962; C -1.848 1.243 1.117; H -1.746 2.312 1.219; C -2.393 0.565 0.002; H -2.850 1.025 -0.860; Cl 1.567 1.476 1.041"}}, {"species": "Cl", "spin_in_ωB97M-V": "doublet"}], "relaxed_again_in_plane_waves": {"method": "From the same search, relaxed in rev-vdW-DF2 with the spin held, and with vibrations by finite differences. Its entropy is harmonic, at 1 bar, with softer modes raised to 50 cm⁻¹.", "species": [{"species": "HfCp2Cl2", "in_rev-vdW-DF2": {"spin": "singlet", "entropy_at_298_K_J_per_mol_K": 484, "wavenumbers_cm⁻¹_(imaginary_as_negative)": "20 50 110 127 140 142 159 236 246 270 272 289 295 316 326 599 600 603 606 791 793 797 802 807 812 834 835 836 838 889 890 900 901 1005 1007 1013 1014 1057 1057 1060 1061 1126 1128 1251 1253 1360 1362 1366 1368 1429 1430 1436 1438 3133 3135 3141 3143 3151 3153 3158 3158 3170 3170"}}]}, "run_times": ["search over shapes, conformers and spins, with the learned potential OrbMol-v2, 4 runs (10 to 23 atoms): 21 to 169 s each on 4 vCPUs (AMD EPYC, Intel Xeon).", "rev-vdW-DF2 relaxations and vibrations in plane waves, in the DFT code (23 atoms): 1,754 s on 16 vCPUs (AMD EPYC).", "single points in four functionals in plane waves, in the DFT code, 3 runs (22 to 23 atoms): 108 to 324 s each on 16 vCPUs (AMD EPYC, Intel Xeon).", "PBE0-D3(BJ) relaxations and vibrations, in the DFT code, 2 runs (22 to 23 atoms): 322 to 746 s each on 16 vCPUs (AMD EPYC, Intel Xeon).", "single points in four functionals, with PBE0's charges and bond orders, in the DFT code, 2 runs (22 to 23 atoms): 348 to 444 s each on 16 vCPUs (Intel Xeon).", "survey of the ways to fall apart, with the learned potential OrbMol-v2 (23 atoms): 81 s on 4 vCPUs (AMD EPYC).", "PBE0 single points without and with spin–orbit coupling, in the DFT code, 3 runs (13 to 23 atoms): 90 to 220 s each on 8 vCPUs (AMD EPYC, Intel Xeon).", "CCSD(T), not tried on CPUs once it had given no value on a GPU, 2 runs: 1 to 3 s each on 4 vCPUs (AMD EPYC, Intel Xeon).", "PBE0-D3(BJ) relaxations and vibrations, in the DFT code (13 atoms): 1,725 s on 8 vCPUs (Intel Xeon).", "single points in four functionals, with PBE0's charges and bond orders, in the DFT code (13 atoms): 687 s on 8 vCPUs (Intel Xeon).", "CCSD(T) in a triple-zeta basis, and MP2 in a quadruple-zeta one, in the DFT code, in which at least one calculation stopped for want of memory (13 atoms): 138 s on 16 vCPUs (AMD EPYC).", "CCSD(T) in a triple-zeta basis, and MP2 in a quadruple-zeta one, in the DFT code (13 atoms): 860 s on 32 vCPUs (AMD EPYC).", "single points in four functionals in plane waves, in the DFT code, 3 runs (1 to 13 atoms): 75 to 276 s each on 8 vCPUs (AMD EPYC).", "PBE0-D3(BJ) relaxations and vibrations, in the DFT code, 2 runs (1 to 10 atoms): 5 to 33 s each on 4 vCPUs (AMD EPYC).", "single points in four functionals, with PBE0's charges and bond orders, in the DFT code, 2 runs (1 to 10 atoms): 4 to 36 s each on 4 vCPUs (AMD EPYC).", "PBE0 single points without and with spin–orbit coupling, in the DFT code, 2 runs (2 to 10 atoms): 3 to 12 s each on 4 vCPUs (AMD EPYC).", "CCSD(T) in a triple-zeta basis, and MP2 in a quadruple-zeta one, in the DFT code (10 atoms): 84 s on 8 vCPUs (AMD EPYC).", "CCSD(T) in a triple-zeta basis, and MP2 in a quadruple-zeta one, in the DFT code (1 atoms): 3 s on 4 vCPUs (AMD EPYC)."]}